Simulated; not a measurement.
{"formula": "Sc3Mg2Zr3", "space_group": "Immm", "property": "orbital make-up of the electronic states", "method": {"name": "r²SCAN, with Löwdin's projections of the states", "program": "our DFT code", "known_error": "In our tests on 61 crystals, our DFT code and VASP agreed within 0.05 eV on a centre and 1 point on a share nine times in ten, but another choice of orbitals often changes a share by 10 to 60% of itself, and typically moves a centre by 0.1 eV, or by 0.3 for an early metal's d and 0.7 for a metal's p."}, "notes": ["Our DFT code projects the states on free atoms' orbitals, made orthogonal by Löwdin's method, and our own script averages over energy, so counts and shares are approximate.", "A shell's centre is the mean energy of the middle 80% of its filled states, over all its element's atoms, and its marks are the means around their 10% and 90% points. Its count includes its share of the bonds, so a formally empty shell has one too.", "Energies are from the Fermi level, and states are counted down to −17 eV. A shell may have gaps between its marks, so its centre is a mean and needn't be a level. Weight in a distant band can pull a mark far out, and the centre too.", "Densities of states are of both spins, and are converged to about 5%, except beside narrow peaks and in dips. Those at the Fermi level are averaged over about 0.1 eV, so beside a steep edge they take in its tail.", "The rest of the states lies in shells that aren't named, such as most elements' outer s, or in no orbital, as between the atoms. Most metals' empty p shells aren't projected on, so their neighbours' counts and shares take in part of that weight.", "The d shell of Sc is wide enough to take in part of the neighbours' states, so its weight in the filled states and at the Fermi level can be too high.", "The remaining notes are on the crystal's structure and ground state.", "r²SCAN can give a metal moments that are too large, or that the real one lacks, and can choose the wrong order."], "values": {"filled_shells": {"Sc 3d": {"electrons_per_atom": 1.8, "centre_eV": -1.03, "lower_mark_eV": -2.3, "upper_mark_eV": -0.3}, "Zr 4d": {"electrons_per_atom": 3.3, "centre_eV": -1.1, "lower_mark_eV": -2.3, "upper_mark_eV": -0.3}}, "states_at_the_fermi_level_per_eV_per_atom": 0.6, "mean_states_per_eV_per_atom_in_ranges_from_the_fermi_level": {"−1.5 to 0 eV": 1.13, "−0.3 to 0 eV": 0.89, "0 to 0.3 eV": 0.83, "0 to 1.5 eV": 1.1}, "shares_at_the_fermi_level_percent": {"Zr 4d": 46, "Sc 3d": 29, "the rest": 25}, "states_at_the_fermi_level_per_eV_per_atom_of_its_element": {"Sc 3d": 0.47, "Zr 4d": 0.73}}, "structure": {"cell": {"a": 4.557, "b": 4.617, "c": 17.881}, "sites": [["Sc", "2a", 0, 0, 0], ["Sc", "4j", 0.5, 0, 0.1258], ["Mg", "4i", 0, 0, 0.2498], ["Zr", "2c", 0.5, 0.5, 0], ["Zr", "4j", 0.5, 0, 0.378]], "relaxed_in": "r²SCAN", "starting_structure": "a calculated one from the Alexandria database"}, "ground_state": {"method": "r²SCAN", "program": "our DFT code", "energy_above_hull_meV_per_atom": 47, "magnetic_order": "antiferromagnetic"}, "notes_on_the_results": {"notes": ["Within 1.5 eV of the Fermi level the density of states, per eV and atom and averaged over about 0.1 eV, is highest (1.82) at +1.35 eV. Within 1.5 eV of the Fermi level it is lowest (0.60) at the Fermi level."]}, "run_times": {"this_property": ["Our DFT code, r²SCAN single point with density of states (16 atoms, 256 k-points, 1,800-point k-mesh for the density of states, spin-polarised): 3.1 min on 16 vCPUs (AMD EPYC)."]}}